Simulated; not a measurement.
{"formula": "Li3Sc3SnGe2", "space_group": "P-62m", "property": "Mössbauer parameters", "of": {"nucleus": "119Sn"}, "method": {"name": "r²SCAN", "program": "dft", "known_error": "In our tests its isomer shifts missed 27 measured ones by 0.12 mm/s on average, and its splittings were typically a quarter off, and too large for tin(II)."}, "notes": ["The parameters are for atoms at rest. Velocities are for the γ ray of 23.87 keV. The splitting has the sign of eQVzz, for the excited level's tabulated quadrupole moment Q of −132 mb (Stone, IAEA, INDC(NDS)-0833, 2021).", "The isomer shift is against CaSnO₃ or SnO₂, from the density at the nucleus by a straight line that is fitted to the measured shifts of 27 sites. How well it ranks similar crystals hasn't been tested.", "Spin–orbit coupling is left out, which can move the gradients at and beside Sn. In our tests it moved some heavy elements' by next to nothing, and Bi's in Bi₂Se₃ by over half."], "structure": {"cell": {"a": 6.741, "c": 4.172}, "sites": [["Li", "3f", 0.2427, 0, 0], ["Sc", "3g", 0.5476, 0, 0.5], ["Sn", "1b", 0, 0, 0.5], ["Ge", "2c", "1/3", "2/3", 0]], "relaxed_in": "r²SCAN", "starting_structure": "a calculated one from the Open Quantum Materials Database"}, "values": {"sites": {"Sn": {"isomer_shift_mm_per_s": 1.8, "quadrupole_splitting_mm_per_s": 0.92, "Vzz_1e21_V_per_m2": -11.1, "asymmetry": 0, "Vzz_axis": "along c"}}}, "ground_state": {"method": "r²SCAN", "program": "dft", "energy_above_hull_meV_per_atom": 0, "magnetic_order": "none"}, "notes_on_the_results": {"notes": ["By Löwdin's projections, Sn's valence shell holds 1.45 s and 3.88 p electrons, of which the p orbital along the axis of Vzz holds 1.39 electrons, and the two across it 1.24 each on average. These counts move charge from anions to cations, so they compare only between sites with like neighbours, and to about 0.03 electron. In our tests an imbalance of under 0.2 electron followed the gradient poorly. In a few test crystals an s electron was worth about +3.6 mm/s of shift, and a p electron −0.4."]}, "run_times": {"this_property": ["r²SCAN single point with electric field gradients (9 atoms, 2,880 k-points): 7 s on 16 vCPUs (AMD EPYC).", "r²SCAN single point with electric field gradients (9 atoms, 1,500 k-points): 34 s on 4 vCPUs (Intel Xeon).", "r²SCAN single point (9 atoms, 768 k-points): 34 s on 4 vCPUs (Intel Xeon).", "Together these used 6.4 vCPU-minutes."]}}